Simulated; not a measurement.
{"material": "amorphous Ti₀.₉Sc₀.₁O₁.₉₅ on monolayer MoTe₂", "family": "amorphous insulators on monolayer channels", "design": {"channel": "MoTe2", "host": "Ti", "guest": "Sc", "share": 0.1, "nitrogen": 0}, "what": "one cell of amorphous Ti₀.₉Sc₀.₁O₁.₉₅", "formula": "Sc4Ti32O70", "method": "Quenched from the melt with the learned potential PET-MAD, which also gave the vibrations, and relaxed with its cell in r²SCAN (our DFT code). The gap with vibrations is from one snapshot, so its difference from the gap at rest is noisy. A gap is at Γ. It passes over one filled level for every 20 anions, and up to as many empty ones that are spread over fewer than ten atoms. The number of empty levels that are passed over is 0 in r²SCAN, 0 in HSE06, and in dielectric-dependent PBE0 0 at rest and 1 in the snapshot. So those four gaps may not all end on the same level. With no empty level passed over in each, and the same filled ones, the gaps would be 3.36, 4.58, 5.11 and 4.91 eV. Our DFT code is version 0.2.0, and VASP is version 6.6.1, in our patched build r10. PET-MAD gives forces in two ways, as the gradient of its energy and by a quicker direct prediction, which needn't agree with it. This cell was quenched with the gradient, and the glasses in the method's own check against measurements with the direct forces. The optical permittivity is from r²SCAN in VASP.", "check_against_measurements": {"summary": "This method failed its check, against 20 barriers for holes by photoemission on MoS₂ and WS₂ of one or more layers. A change of insulator was 1.31 eV off (root mean square), where 0.5 was allowed and predicting no change gives 1.28. The values were 1.0 eV off, and the worst, one each of TiO₂ and ZnO, 2.5 eV. Three changes of channel on silica were 0.95 eV off, against 0.57. Six conduction edges by internal photoemission were from 0.4 eV too low to 1.4 eV too high. These figures are from before hydrogen was tethered to the anions in the melt. The channel's gap, which the barrier for electrons subtracts, is unchecked, as are the density, the permittivity and the bonds.", "properties": {}}, "caveats": ["By our own rule, a cell is partly crystallised if its cations' strongest Bragg peak is over half a perfect crystal's. Glassy ones have 0.15 to 0.4 of it, and some lie between.", "The hybrid's gaps of these glasses can miss those of real films by about 2 eV either way. Silica's is 9.9 eV against a measured 8.9 (Afanas'ev and Stesmans, 2000)."], "quench_ps": 14.1, "partly_crystallised": false, "density_g_cm3": 3.28, "optical_permittivity_zz": 4.433, "gap_ev": {"r2scan": 3.359, "hse06": 4.578, "dielectric_dependent_pbe0": 5.108, "dielectric_dependent_pbe0_with_vibrations": 4.92}, "cations": {"Sc": {"anions_around": 6.0, "median_bond_angstrom": 2.112}, "Ti": {"anions_around": 5.188, "median_bond_angstrom": 1.913}}, "largest_force_left_ev_angstrom": 0.045, "structure_from_learned_potential": {"lattice_angstrom": [[11.343, 0.0, 0.0], [0.0, 11.343, 0.0], [0.0, 0.0, 11.343]], "sites_fractional": [["O", 0.4706, 0.172, 0.8916], ["Ti", 0.3471, 0.1565, 0.9842], ["O", 0.41, 0.7967, 0.1571], ["O", 0.8392, 0.4132, 0.436], ["Ti", 0.1809, 0.438, 0.9926], ["Ti", 0.3867, 0.184, 0.3107], ["Ti", 0.7918, 0.8214, 0.1903], ["Ti", 0.7279, 0.3959, 0.556], ["Ti", 0.9406, 0.4701, 0.3267], ["Ti", 0.7546, 0.1194, 0.1218], ["O", 0.6549, 0.7054, 0.7873], ["O", 0.1737, 0.8378, 0.0089], ["O", 0.8453, 0.0356, 0.7], ["O", 0.384, 0.1886, 0.4789], ["O", 0.9577, 0.2174, 0.5617], ["O", 0.737, 0.7074, 0.0783], ["O", 0.4094, 0.0025, 0.0204], ["Ti", 0.0721, 0.1464, 0.9178], ["O", 0.8532, 0.8553, 0.8955], ["O", 0.4546, 0.7948, 0.4224], ["O", 0.3117, 0.3359, 0.9891], ["O", 0.218, 0.6994, 0.2025], ["O", 0.6904, 0.8002, 0.4818], ["Ti", 0.5, 0.7939, 0.8016], ["O", 0.4833, 0.9488, 0.7754], ["O", 0.5835, 0.371, 0.517], ["O", 0.7395, 0.3115, 0.7107], ["O", 0.5751, 0.0253, 0.4958], ["O", 0.8425, 0.9568, 0.1248], ["O", 0.491, 0.2063, 0.6689], ["O", 0.3312, 0.5723, 0.6709], ["O", 0.7226, 0.5604, 0.594], ["Ti", 0.2811, 0.7419, 0.0512], ["Ti", 0.1682, 0.8907, 0.556], ["Ti", 0.7433, 0.7483, 0.9175], ["O", 0.2712, 0.7838, 0.6139], ["O", 0.2477, 0.0992, 0.2956], ["O", 0.1023, 0.3904, 0.4368], ["O", 0.0274, 0.8215, 0.4738], ["Ti", 0.8618, 0.1941, 0.6933], ["O", 0.5147, 0.7303, 0.6363], ["Ti", 0.8862, 0.6023, 0.0713], ["O", 0.0781, 0.3025, 0.993], ["O", 0.8664, 0.783, 0.3279], ["O", 0.5908, 0.8467, 0.9363], ["O", 0.8535, 0.5546, 0.224], ["O", 0.3451, 0.347, 0.3075], ["Ti", 0.5679, 0.1973, 0.4917], ["Sc", 0.0585, 0.7617, 0.2997], ["O", 0.5093, 0.4535, 0.119], ["Ti", 0.9338, 0.3422, 0.0666], ["Ti", 0.3736, 0.3737, 0.1445], ["Ti", 0.9287, 0.9164, 0.7573], ["O", 0.7752, 0.1414, 0.2758], ["O", 0.6428, 0.868, 0.2467], ["Ti", 0.5745, 0.9001, 0.4049], ["Ti", 0.3755, 0.6779, 0.5622], ["O", 0.8411, 0.7921, 0.6469], ["Ti", 0.505, 0.9361, 0.1496], ["O", 0.2224, 0.8447, 0.3847], ["O", 0.251, 0.596, 0.9804], ["Ti", 0.3241, 0.1639, 0.6226], ["Ti", 0.3293, 0.7589, 0.3133], ["O", 0.9914, 0.4449, 0.6665], ["O", 0.7959, 0.436, 0.0382], ["O", 0.6255, 0.025, 0.0682], ["Ti", 0.6898, 0.7077, 0.6232], ["Ti", 0.8663, 0.8438, 0.4838], ["O", 0.3209, 0.616, 0.4095], ["O", 0.0043, 0.1474, 0.3394], ["Sc", 0.2142, 0.4859, 0.3366], ["O", 0.096, 0.0872, 0.075], ["O", 0.0635, 0.9229, 0.225], ["Ti", 0.2447, 0.6193, 0.8066], ["Ti", 0.5555, 0.0179, 0.9076], ["O", 0.0109, 0.9995, 0.8831], ["Sc", 0.013, 0.9111, 0.0451], ["Ti", 0.0716, 0.3374, 0.5825], ["Ti", 0.104, 0.0752, 0.2389], ["O", 0.2466, 0.0291, 0.5849], ["O", 0.9572, 0.7429, 0.1182], ["O", 0.168, 0.4693, 0.831], ["O", 0.3944, 0.2066, 0.1407], ["Ti", 0.5952, 0.2474, 0.7885], ["O", 0.6711, 0.1142, 0.8397], ["O", 0.8515, 0.6229, 0.9], ["Ti", 0.6368, 0.3897, 0.0377], ["O", 0.3677, 0.7363, 0.87], ["O", 0.6544, 0.2482, 0.0937], ["O", 0.7381, 0.2101, 0.5146], ["O", 0.5874, 0.3744, 0.8862], ["Sc", 0.9966, 0.5422, 0.8124], ["O", 0.973, 0.3529, 0.2169], ["O", 0.971, 0.2193, 0.8011], ["O", 0.0594, 0.5837, 0.3362], ["O", 0.8765, 0.1927, 0.041], ["O", 0.2257, 0.1375, 0.8756], ["O", 0.4639, 0.0001, 0.2825], ["O", 0.2284, 0.4569, 0.1577], ["Ti", 0.8609, 0.1469, 0.412], ["O", 0.1031, 0.6769, 0.7822], ["O", 0.2132, 0.2745, 0.6382], ["O", 0.0114, 0.506, 0.0121], ["O", 0.0629, 0.9078, 0.6753], ["O", 0.8489, 0.9962, 0.4594], ["O", 0.5489, 0.2081, 0.3386]]}, "structure_after_r2scan": {"lattice_angstrom": [[11.169, -0.011, 0.227], [-0.011, 11.41, -0.375], [0.227, -0.375, 11.266]], "sites_fractional": [["O", 0.4823, 0.1639, 0.8919], ["Ti", 0.3442, 0.1467, 0.9776], ["O", 0.4179, 0.7956, 0.1516], ["O", 0.8385, 0.372, 0.4261], ["Ti", 0.1901, 0.4367, 0.9881], ["Ti", 0.3785, 0.1827, 0.309], ["Ti", 0.8004, 0.8348, 0.2005], ["Ti", 0.7282, 0.3873, 0.5625], ["Ti", 0.9376, 0.4735, 0.3376], ["Ti", 0.7632, 0.1202, 0.1151], ["O", 0.6662, 0.6903, 0.7823], ["O", 0.1843, 0.8343, 0.0054], ["O", 0.8705, 0.006, 0.6659], ["O", 0.3654, 0.2011, 0.4823], ["O", 0.9339, 0.214, 0.5701], ["O", 0.7385, 0.7142, 0.0927], ["O", 0.4186, 0.999, 0.0056], ["Ti", 0.0657, 0.139, 0.9247], ["O", 0.8487, 0.8439, 0.8915], ["O", 0.4642, 0.7979, 0.4108], ["O", 0.3177, 0.3308, 0.9833], ["O", 0.2192, 0.7033, 0.1981], ["O", 0.6935, 0.8202, 0.5016], ["Ti", 0.5111, 0.78, 0.7979], ["O", 0.5147, 0.9343, 0.7663], ["O", 0.5763, 0.3808, 0.5367], ["O", 0.7379, 0.3146, 0.714], ["O", 0.5491, 0.0378, 0.4909], ["O", 0.8532, 0.9643, 0.1297], ["O", 0.4722, 0.2187, 0.676], ["O", 0.3243, 0.5682, 0.6527], ["O", 0.7457, 0.5571, 0.5671], ["Ti", 0.2887, 0.7381, 0.0492], ["Ti", 0.1764, 0.8931, 0.5611], ["Ti", 0.7399, 0.7398, 0.9247], ["O", 0.291, 0.7898, 0.6044], ["O", 0.2376, 0.0976, 0.3158], ["O", 0.0865, 0.3989, 0.4403], ["O", 0.0256, 0.8697, 0.4785], ["Ti", 0.8439, 0.1702, 0.7074], ["O", 0.5273, 0.7117, 0.6291], ["Ti", 0.8815, 0.6039, 0.0848], ["O", 0.0812, 0.3041, 0.9843], ["O", 0.8685, 0.8002, 0.3395], ["O", 0.5875, 0.8321, 0.941], ["O", 0.8509, 0.5563, 0.239], ["O", 0.3307, 0.3469, 0.3082], ["Ti", 0.5469, 0.211, 0.495], ["Sc", 0.0594, 0.7712, 0.3082], ["O", 0.5095, 0.4447, 0.1343], ["Ti", 0.9407, 0.3479, 0.071], ["Ti", 0.3675, 0.3684, 0.1466], ["Ti", 0.9373, 0.8966, 0.7544], ["O", 0.7656, 0.1665, 0.2662], ["O", 0.6456, 0.8878, 0.2516], ["Ti", 0.5861, 0.9041, 0.4149], ["Ti", 0.3844, 0.6722, 0.553], ["O", 0.8542, 0.7823, 0.6435], ["Ti", 0.5115, 0.9362, 0.1359], ["O", 0.2246, 0.8389, 0.3891], ["O", 0.2651, 0.5887, 0.9763], ["Ti", 0.307, 0.1785, 0.6288], ["Ti", 0.337, 0.7548, 0.3087], ["O", 0.9709, 0.4423, 0.6735], ["O", 0.7976, 0.4333, 0.0484], ["O", 0.6419, 0.0173, 0.0503], ["Ti", 0.707, 0.7004, 0.6176], ["Ti", 0.8611, 0.8854, 0.4959], ["O", 0.3278, 0.6151, 0.3969], ["O", 0.9958, 0.1608, 0.3378], ["Sc", 0.2072, 0.487, 0.3403], ["O", 0.1089, 0.0872, 0.0757], ["O", 0.0687, 0.9256, 0.2263], ["Ti", 0.2482, 0.6087, 0.8013], ["Ti", 0.5682, 0.0183, 0.8971], ["O", 0.0063, 0.9917, 0.8898], ["Sc", 0.0244, 0.9064, 0.0471], ["Ti", 0.0484, 0.3348, 0.5794], ["Ti", 0.1025, 0.0789, 0.2431], ["O", 0.2395, 0.0358, 0.5974], ["O", 0.9593, 0.7452, 0.1262], ["O", 0.1713, 0.4618, 0.8268], ["O", 0.3725, 0.2006, 0.1373], ["Ti", 0.591, 0.2536, 0.7849], ["O", 0.6866, 0.1199, 0.81], ["O", 0.8482, 0.6121, 0.9135], ["Ti", 0.6378, 0.3845, 0.0425], ["O", 0.3716, 0.7285, 0.8591], ["O", 0.6551, 0.2396, 0.0748], ["O", 0.7125, 0.2091, 0.5187], ["O", 0.5823, 0.3785, 0.8921], ["Sc", 0.9968, 0.535, 0.8242], ["O", 0.9906, 0.3668, 0.219], ["O", 0.9537, 0.1995, 0.8086], ["O", 0.055, 0.5937, 0.3486], ["O", 0.8938, 0.1914, 0.0432], ["O", 0.2246, 0.1316, 0.8687], ["O", 0.4526, 0.0215, 0.2531], ["O", 0.229, 0.4608, 0.157], ["Ti", 0.8456, 0.1745, 0.4061], ["O", 0.1043, 0.6676, 0.7927], ["O", 0.1862, 0.2801, 0.6431], ["O", 0.0142, 0.5073, 0.0184], ["O", 0.0848, 0.874, 0.696], ["O", 0.8186, 0.0177, 0.4336], ["O", 0.5372, 0.2211, 0.34]]}, "run_times": ["r²SCAN and HSE06 on the channel in our DFT code, 2 runs (3 to 12 atoms): 17 to 235 s each on 16 vCPUs (AMD EPYC, Intel Xeon).", "melt and quench of the film with PET-MAD, 16 runs (142 atoms): 2,357 to 2,629 s each on 4 vCPUs (AMD EPYC).", "relaxation of the sheet on the film with PET-MAD and D3, 16 runs (178 atoms): 310 to 706 s each on 4 vCPUs (AMD EPYC, Intel Xeon).", "r²SCAN+rVV10 relaxation of the stack in our DFT code, 16 runs (178 atoms): 113 to 426 s each on 16 vCPUs (AMD EPYC, Intel Xeon).", "melt, quench and vibrations of the glass with PET-MAD, on its energy's gradient, 6 runs (106 atoms): 3,785 to 3,989 s each on 4 vCPUs (AMD EPYC).", "r²SCAN relaxation of the glass in our DFT code, 6 runs (106 atoms): 157 to 917 s each on 16 vCPUs (AMD EPYC, Intel Xeon).", "levels of the glass in our DFT code, once with HSE06 and twice with dielectric-dependent PBE0, 6 runs (106 atoms): 268 to 999 s each on 16 vCPUs (AMD EPYC, Intel Xeon)."]}